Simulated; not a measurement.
{"formula": "Pt5AgSi", "space_group": "P4/mmm", "property": "surface energy and work function", "of": {"face": "(1 0 0)", "terminations": ["Pt3Si, with Pt2Ag at 1.96 Å beneath it as cut", "Pt2Ag, with Pt3Si at 1.96 Å beneath it as cut"]}, "method": {"name": "r²SCAN on a slab", "program": "dft", "known_error": "In our r²SCAN tests, work functions were 0.2 eV too low on average and up to 0.7 (37 faces of 16 crystals), and five elements' mean surface energies within 21% of measurement; compounds' are untested."}, "notes": ["The surface stress is rough: in our test on one face of a metal, it went from 0.8 to 1.9 N/m with the mesh and the thickness.", "The cut breaks 21.5 Pt–Pt (2.78 to 2.88 Å), 14.3 Pt–Ag (2.78 to 2.88 Å) and 7.2 Pt–Si (2.44 Å) bonds per nm², for the two new faces together.", "The slab's two sides differ, so its energy and stress are their means, and any pair of numbers is in the order of the terminations.", "The slab is bare and stoichiometric. A learned potential (PET-OMat) chose its cut and starting positions, from which r²SCAN relaxed it, with its middle held. A reconstruction may have been missed, and no other thickness was tried.", "The values leave out spin–orbit coupling."], "values": {"mean_surface_energy_J_per_m2": 1.77, "work_function_eV": [5.46, 4.76], "mean_tensile_surface_stress_averaged_over_directions_N_per_m": 2.9, "outer_atoms_move_out_from_slab_middle_A": [{"Pt": -0.01, "Si": -0.04}, {"Pt": -0.1, "Ag": 0.1}]}, "structure": {"cell": {"a": 3.925, "c": 7.103}, "sites": [["Pt", "1a", 0, 0, 0], ["Pt", "4i", 0, 0.5, 0.2958], ["Ag", "1c", 0.5, 0.5, 0], ["Si", "1b", 0, 0, 0.5]], "relaxed_in": "r²SCAN", "starting_structure": "a calculated one from the Materials Project", "slab": {"atoms": 28, "thickness_A": 15.7, "surface_cell": {"a": 3.92, "b": 7.1, "gamma": 90.0}}}, "ground_state": {"method": "r²SCAN", "program": "dft", "energy_above_hull_meV_per_atom": 52, "magnetic_order": "none"}, "notes_on_the_results": {"notes": ["Another cut of this face gives 1.78 J/m²."]}, "run_times": {"this_property": ["The learned potential PET-OMat, first guess at the structure, which DFT may not use (7 atoms): 11 s on 4 vCPUs (AMD EPYC).", "The learned potential PET-OMat, screening and relaxations of candidate slabs, 4 runs (at most 112 atoms): from 33 s (1 face) to 2.0 min (13 faces) on 16 vCPUs, summing to 4.3 min.", "r²SCAN relaxation in a fixed cell, 6 runs (cell with vacuum): from 18 s (28 atoms, 49 k-points, 4 steps) to 2.2 min (56 atoms, 25 k-points, 6 steps) on 16 vCPUs, summing to 7.0 min.", "r²SCAN single point, 8 runs: from 12 s (14 atoms, 833 k-points) to 1.9 min (28 atoms, 98 k-points, cell with vacuum) on 16 vCPUs, summing to 7.9 min.", "r²SCAN single point, 2 runs (7 atoms): 55 s (1,904 k-points) and 1.9 min (1,862 k-points) on 4 vCPUs (Intel Xeon).", "r²SCAN single point (14 atoms, 10×10×10 k-mesh): 26 s on 4 vCPUs (Intel Xeon 6975P-C).", "Together these used 5.3 vCPU-hours.", "These runs were for 6 cuts of its faces together."]}}